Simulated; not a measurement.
{"formula": "LaMoB4", "space_group": "Pbam", "property": "refractive index and optical absorption", "method": {"name": "r²SCAN by independent particles, moved to HSE06's gap, without excitons, local fields, phonons or spin–orbit coupling", "program": "dft", "known_error": "In our tests on 54 crystals with direct gaps over 1.2 eV, it missed the refractive index measured below the gap by 3% on average, while Abbe numbers were about a quarter too high, and absorption near the edge was often only half the measured."}, "notes": ["r²SCAN misplaces the f levels of La, so the transitions from or to them are unreliable.", "Coordinates of k are in the reciprocal axes of the conventional cell.", "The remaining notes are on the crystal's structure and ground state.", "In an intermetallic compound, boride, carbide or silicide of a transition metal, the gap in r²SCAN can be too wide as well as too narrow."], "values": {"refractive_index_at_long_wavelengths": 5.27, "electronic_permittivity": 27.7, "refractive_index_at_589_nm": 4.08, "refractive_index_at_589_nm_by_polarisation": {"along a": 3.73, "along b": 4.24, "along c": 4.28}, "birefringence_at_long_wavelengths": 0.345, "birefringence_at_589_nm": 0.55, "abbe_number": null, "onset_of_direct_absorption_at_1_per_μm_eV": 0.58, "onset_above_band_gap_eV": 0.12, "onset_of_direct_absorption_at_10_per_μm_eV": 0.93, "direct_absorption_at_589_nm_per_μm": 48, "efficiency_of_an_ideal_solar_cell_0.5_μm_thick_by_direct_absorption_percent": 12.3}, "structure": {"cell": {"a": 6.174, "b": 11.961, "c": 3.769}, "sites": [["La", "4g", 0.1239, 0.1508, 0], ["Mo", "4g", 0.1244, 0.4191, 0], ["B", "4h", 0.0235, 0.6881, 0.5], ["B", "4h", 0.1111, 0.5454, 0.5], ["B", "4h", 0.1413, 0.9674, 0.5], ["B", "4h", 0.2241, 0.8185, 0.5]], "relaxed_in": "r²SCAN", "starting_structure": "a calculated one from the Alexandria database"}, "ground_state": {"method": "r²SCAN", "program": "dft", "energy_above_hull_meV_per_atom": 43, "magnetic_order": "none"}, "notes_on_the_results": {"notes": ["Every transition is moved up by 0.12 eV, which makes the least direct gap 0.57 eV, as in HSE06. The band gap in HSE06 is 0.47 eV, and without phonons nothing is absorbed between the two.", "The transition across r²SCAN's least direct gap, at a point near k = (0.32, 0, 0), is weak: its Kane energy 2|p|²/m is 0.61 eV, as a mean over polarisations (1.8 along a, 0.00 along b and 0.00 along c). The first transition at that point whose mean Kane energy is 1 eV or more lies 0.51 eV higher.", "The polarisations' onsets lie close together: their spread, from where one reaches 1 per μm to where all do, is 0.07 eV.", "Up to 8 eV, the mean ε₂, smoothed by 0.1 eV, has a peak of 24 at 1.5 eV.", "Light of 589 nm lies above the direct gap, so the index there is the real part of a complex one, which we haven't tested and which can change fast with the wavelength. The mean index doesn't rise from 656 nm to 486, where it is 4.18 and 3.64, so it has no Abbe number.", "Sunlight (AM1.5G) offers 66.8 mA/cm² above the band gap of 0.47 eV, of which a film 500 nm thick on a mirror, with no reflection at its front, absorbs 63.0 by direct transitions. With only the radiative loss of a perfect absorber with that gap, a film's efficiency would be 12.3%.", "The onsets share the error of HSE06's gap. In our tests on 27 semiconductors to which it gave under 1 eV, HSE06 missed the measured gap by 0.2 eV on average."]}, "run_times": {"this_property": ["HSE06 single point with band energies, 3 runs (24 atoms, 64 k-points): from 46 s (bands at 7 k-points) to 51 s (bands at 5 k-points) on 16 vCPUs (AMD EPYC), summing to 2.5 min.", "r²SCAN single point with independent-particle optics (24 atoms, 112 k-points, 56-point k-mesh for the optics, 206 bands, k·p interpolation between the k-points): 2.1 min on 4 vCPUs (AMD EPYC).", "r²SCAN single point with independent-particle optics (24 atoms, 112 k-points, 1 k-point for the optics, 96 empty bands): 37 s on 4 vCPUs (AMD EPYC).", "Together these used 50 vCPU-minutes."]}}